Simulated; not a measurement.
{"fragment": "SiH2I2", "formula": "SiH2I2", "covered_by": "Co*, 24 in the cell, or 20.5 a nm²", "face": "CoSi(100)", "about": "Part of a network of reactions for the thermal atomic layer deposition of CoSi on itself. The slab was cut from the crystal at rev-vdW-DF2's lattice (a = 4.419 Å), and is 7.5 Å thick, with its lowest 50% of atoms held and Co and Si outermost. In rev-vdW-DF2 it had the lowest surface energy, by only 1 to 3%, of 29 endings of 6 low-index faces that aren't polar, each in its smallest cell, at chemical potentials midway between those of the film's equilibria with its two neighbouring solids. In rev-vdW-DF2's tests of this slab with Cl, CO and an adatom, a finer k-mesh than the energies' moved an energy of adsorption by up to 0.008 eV (0.5%), a wider cell (where the site was the same) by 0.005 eV (0.3%), and more held layers by 0.01 eV (0.7%), where the percentages are of those energies' mean size. The clean slab has no moment in rev-vdW-DF2, but r²SCAN+rVV10 has a magnetic state that is 20 meV an atom lower, which isn't used.", "method": "Plane-wave PAW DFT in our DFT code. rev-vdW-DF2 made the structures and vibrations, from starts that learned potentials proposed, and r²SCAN+rVV10, optB88-vdW and RPBE are single points on those structures. optB88-vdW is close kin to rev-vdW-DF2, so their agreement shows little. RPBE has no dispersion, so it binds large fragments too weakly, to the slab and to each other. A star marks what is adsorbed. Energies are electronic, with no zero-point energy unless they say so. PET-MAD ran with D3 dispersion. The slab is Co48Si48, with its lowest 48 atoms held, in a cell of 1.17 nm² by 27.5 Å, with a dipole correction. Its k-mesh is 2×2 shifted for structures and 3×3 for energies, which are extrapolated from a Gaussian smearing of 0.2 eV. Each energy had a search for lower electronic states. rev-vdW-DF2's also tested for a magnet, and the other methods have spin only where it found one. In a bond or a structure the slab's atoms are marked (s) and the layer's (l), and z is from the slab's highest atom under the layer alone. Atoms count as bonded within 1.22 times the sum of their covalent radii plus 0.1 Å, and hollows of different stacking aren't told apart. Wavenumbers are with the slab held still, so by the reduced mass the stretch of a bond to one of its atoms is too low, by up to about half where that atom is much the lighter. The layer is held still too, so the stretch of a heavy atom's bond to one of its light atoms can be several times too low. The layer serves as the surface. Its atoms stay near their places in the lowest arrangement found in which all touch the slab, and none of the slab's moves by over about 1.8 Å. Each energy is taken against that layer alone. Whatever the equation names is added to the whole layer. Whether such a layer would form, or last at a process's temperature, isn't tested here.", "the_layer_alone_in_rev-vdW-DF2": {"copies_by_their_bonds": {"Co to 1 Co and 1 Si": 12, "Co to 2 Co and 3 Si": 6, "Co to 3 Co and 2 Si": 6}, "contacts_of_bonding_length_between_copies": {"Co–Co": 72}}, "known_errors": ["Against 9 binding energies of H, O and small molecules on Ru, Rh and Ir, derived from measurements, the mean absolute error was 0.33 eV (29% of the mean size) in rev-vdW-DF2, 0.49 (43%) in r²SCAN+rVV10, 0.33 (29%) in optB88-vdW and 0.29 (25%) in RPBE. In rev-vdW-DF2, all of them were too strong. RPBE's error is mostly that of NH₃ and two alkanes, which it binds too weakly or not at all. In rev-vdW-DF2, 7 differences between them of over 0.2 eV (0.61 on average) were 25% off, and 100% had the right sign. So rev-vdW-DF2 missed our pass mark (0.2 eV and 25%, with differences under 50% off and 85% right in sign). Trends between faces are barely tested. No measured case had a halogen, a precursor or a large ligand, or was on Mo or a compound.", "That check is of clean faces. Among spectators only two values were checked, water's binding among O on Ru and CO's barrier to burning among O on Rh (with 0.44 of a layer, against the measured 0.5), and the mean absolute error was 0.18 eV (20% of the mean size) in rev-vdW-DF2, 0.33 (37%) in r²SCAN+rVV10, 0.18 (21%) in optB88-vdW and 0.27 (30%) in RPBE. These are too few for a pass.", "A lower arrangement may exist. A fragment that is no step's reactant has seldom had such a start.", "Of 161 random states and tops on covered faces, a search twice as long from another seed found one lower by over 0.1 eV for 29 (18%), by 1.12 eV at most, and only a higher one for 25. It found one for 1 of the 2 that had none.", "In 14 random cases with no spin in the narrower cells, VASP's r²SCAN+rVV10 gave the saddles' heights over their two ends within 0.008 eV of this program's on average (1.0% of their mean size), and 0.04 eV at worst."], "search": "The learned potential PET-MAD relaxed 112 starts, and then 64 changes to the lowest. The starts brought the free molecule down onto the layer, so a lower form may lie behind a barrier. Another learned potential relaxed the lowest again, with more starts. DFT relaxed 5 of the proposed structures.", "reaction": "SiH2I2(g) → SiH2I2*", "its_energy_eV": {"covered": {"rev-vdW-DF2": -1.47, "optB88-vdW": -1.46, "RPBE": -0.1, "signs": "agree"}, "clean": {"rev-vdW-DF2": -2.5, "r²SCAN+rVV10": -2.73, "optB88-vdW": -2.39, "RPBE": -1.22}}, "rise_from_the_clean_face_eV": {"rev-vdW-DF2": 1.03, "optB88-vdW": 0.93, "RPBE": 1.12, "range": "0.19 eV, 19% of their mean size (0.10 eV without RPBE)", "signs": "agree"}, "in_rev-vdW-DF2": {"bonded": "I to 2 Co (×2)", "bonded_on_the_clean_face": "I to 1 Co; Si to 1 Co and 1 Si; H to 1 Co; I to 1 Co and 1 Si", "bonds_to_the_slab_Å": {"I1–Co(l)": [2.61, 2.62], "I5–Co(l)": [2.57, 2.88]}, "own_bonds_Å": {"I1–Si2": 2.56, "Si2–H3": 1.49, "Si2–H4": 1.5, "Si2–I5": 2.55}, "bader_charge_e": 0.08, "bader_charges_e": {"I1": -0.28, "Si2": 1.88, "H3": -0.61, "H4": -0.62, "I5": -0.29}, "work_function_eV": {"the_layer_alone": 5.01, "with_it": 4.05}, "moment_of_the_cell_μB": {"the_layer_alone": 41.32, "with_it": 39.78}, "wavenumbers_cm-1": "20 31 46 55 69 86 92 221 281 375 546 639 821 2092 2150", "structure_Å": "I1 0.00 0.00 4.38; Si2 0.62 2.27 5.38; H3 -0.46 3.20 4.93; H4 0.69 2.12 6.87; I5 2.80 3.27 4.51; Co(l) 1.28 -0.19 2.11; Co(l) -1.12 0.73 2.12; Co(l) 2.01 3.83 2.13; Co(l) 4.39 2.92 2.13"}, "notes": ["SiH2I2* is bound differently on the clean face (I to 1 Co; Si to 1 Co and 1 Si; H to 1 Co; I to 1 Co and 1 Si), so the two faces' values are of unlike states."], "doubts": ["Some of these results are doubtful; see the notes after them."], "notes_on_the_results": {"doubts": ["SiH2I2* has a moment, but r²SCAN+rVV10 would make the whole slab a magnet. So that method ran without spin, and its energy includes rev-vdW-DF2's change with spin, of -4.51 eV.", "In rev-vdW-DF2 2 of 5 starts of SiH2I2* didn't stay as they were. The lowest of those became SiH* + H* + 2 I*, 3.88 eV below the given state, which may be short-lived.", "On PET-MAD 107 of 112 starts of SiH2I2* broke up, so it may split as it lands. Its state is only the lowest that stayed whole.", "In rev-vdW-DF2 1 of 4 starts of SiH2I2* on the clean face didn't stay as they were. The lowest of those became SiHI2* + H*, 0.06 eV below the given state, which may be short-lived.", "On PET-MAD 35 of 112 starts of SiH2I2* on the clean face broke up, so it may split as it lands. Its state is only the lowest that stayed whole.", "The layer alone has a moment, but r²SCAN+rVV10 would make the whole slab a magnet. So that method ran without spin, and its energy includes rev-vdW-DF2's change with spin, of -4.89 eV."]}, "run_times": ["a search for a fragment's layers with the learned potential PET-MAD (124 atoms): 4,373 s on 16 vCPUs (AMD EPYC).", "anneals by molecular dynamics, and relaxations with a learned potential, and not DFT (120 atoms): 119 s on one shared H100.", "relaxations with a learned potential, and not DFT, 2 runs (120 to 125 atoms): 2 to 27 s each on one shared H100.", "rev-vdW-DF2 relaxation of a slab in our DFT code, 9 runs (120 to 125 atoms): 285 to 1,992 s each on 16 vCPUs (AMD EPYC, Intel Xeon).", "rev-vdW-DF2 single point on a slab in our DFT code, with a search for lower electronic states, 4 runs (120 to 125 atoms): 185 to 469 s each on 32 vCPUs (AMD EPYC, Intel Xeon).", "a search for a fragment's poses with the learned potential PET-MAD (125 atoms): 1,541 s on 16 vCPUs (AMD EPYC).", "r²SCAN+rVV10 single point on a slab in our DFT code, with a search for lower electronic states, 2 runs (120 to 125 atoms): 269 to 289 s each on 16 vCPUs (AMD EPYC).", "rev-vdW-DF2 single point on a slab in our DFT code, with a search for lower electronic states, 3 runs (120 to 125 atoms): 103 to 682 s each on 16 vCPUs (AMD EPYC, Intel Xeon).", "optB88-vdW single point on a slab in our DFT code, with a search for lower electronic states, 2 runs (120 to 125 atoms): 270 to 281 s each on 32 vCPUs (AMD EPYC).", "RPBE single point on a slab in our DFT code, with a search for lower electronic states, 2 runs (120 to 125 atoms): 314 to 1,719 s each on 32 vCPUs (AMD EPYC).", "rev-vdW-DF2 force constants of an adsorbate by finite differences in our DFT code (125 atoms): 4,513 s on 16 vCPUs (Intel Xeon)."]}